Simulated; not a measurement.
{"formula": "Sr8MgIn2", "space_group": "Immm", "property": "electric field gradients and quadrupole couplings", "method": {"name": "r²SCAN", "program": "dft", "known_error": "In our tests on 74 crystals, none a known magnet or with a U, 83 quadrupole couplings lay typically 10% from the measured ones, but small ones can be far off, and in four salts with nearly degenerate d orbitals Fe's Mössbauer splittings were mostly 1.6 to 3 times too large."}, "notes": ["The gradients are for atoms at rest. Vzz is the tensor's principal value of largest size. A coupling is the size of eQVzz/h, for the isotope's tabulated quadrupole moment Q (Stone, IAEA, INDC(NDS)-0833, 2021). A site's number counts its element's sites in the structure's order.", "Spin–orbit coupling is left out, which can move the gradients at and beside In. In our tests it moved some heavy elements' by next to nothing, and Bi's in Bi₂Se₃ by over half.", "The gradients are those of the magnetic state, whose order, uneven filling of the orbitals or slight distortion can give a site a gradient or an asymmetry that the structure's symmetry forbids. Where it makes a site's atoms differ, the largest is given. An NQR line leaves out the hyperfine field of that order, which would split it."], "caution": "Some of these results are doubtful; see the notes after them.", "values": {"sites": {"Sr1": {"Vzz_1e21_V_per_m2": -3.69, "asymmetry": 0.1, "isotope": "87Sr", "quadrupole_coupling_size_MHz": 27.2, "highest_NQR_line_MHz": 4.53}, "Sr2": {"Vzz_1e21_V_per_m2": 6.32, "asymmetry": 0.02, "isotope": "87Sr", "quadrupole_coupling_size_MHz": 46.6, "highest_NQR_line_MHz": 7.77}, "Sr3": {"Vzz_1e21_V_per_m2": 2.66, "asymmetry": 0.3, "isotope": "87Sr", "quadrupole_coupling_size_MHz": 19.6, "highest_NQR_line_MHz": 3.24}, "Mg": {"Vzz_1e21_V_per_m2": 1.29, "asymmetry": 0.68, "isotope": "25Mg", "quadrupole_coupling_size_MHz": 6.23, "highest_NQR_line_MHz": 1.74}, "In": {"Vzz_1e21_V_per_m2": -6.74, "asymmetry": 0.27, "Vzz_axis": "along a", "isotope": "115In", "quadrupole_coupling_size_MHz": 126, "highest_NQR_line_MHz": 20.8}}}, "structure": {"cell": {"a": 5.764, "b": 9.74, "c": 16.409}, "sites": [["Sr", "4g", 0, 0.3226, 0], ["Sr", "4i", 0, 0, 0.1395], ["Sr", "8l", 0, 0.2103, 0.3395], ["Mg", "2b", 0, 0.5, 0.5], ["In", "4j", 0.5, 0, 0.3029]], "relaxed_in": "r²SCAN", "starting_structure": "a calculated one from the Alexandria database"}, "ground_state": {"method": "r²SCAN", "program": "dft", "energy_above_hull_meV_per_atom": 72, "magnetic_order": "ferromagnetic"}, "notes_on_the_results": {"notes": ["At In, a coarser mesh of k-points changes the gradient by 8%.", "By Löwdin's projections, In's p orbital along the axis of Vzz holds 0.96 electrons, and the two across it 0.88 each on average. These counts move charge from anions to cations, so they compare only between sites with like neighbours, and to about 0.03 electron. In our tests an imbalance of under 0.2 electron followed the gradient poorly.", "At Sr1, Sr2, Sr3 and Mg, a coarser mesh of k-points may change the gradient by up to a quarter, or by 0.04 × 10²¹ V/m² where it is small.", "The remaining notes are on the crystal's structure and ground state.", "DFT often gives a metal weak moments that the real one lacks, so this one's may not be real."]}, "run_times": {"this_property": ["r²SCAN single point with electric field gradients, 2 runs (11 atoms, spin-polarised): 64 s (225 k-points) and 2.5 min (480 k-points) on 16 vCPUs (AMD EPYC).", "r²SCAN single point (11 atoms, 225 k-points, spin-polarised): 53 s on 16 vCPUs (AMD EPYC).", "Together these used 71 vCPU-minutes."]}}